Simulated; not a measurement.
{"formula": "MnPt6Ag", "space_group": "P4/mmm", "property": "magnetocrystalline anisotropy and orbital moments", "method": {"name": "r²SCAN with spin–orbit coupling, in the projected form, by second variation, summed by tetrahedra", "program": "dft", "known_error": "On 20 ferromagnetic metals in our tests, given their measured structures and orders, it had the measured easy direction for 16 and the anisotropy constant within a factor of two for 10, but another order can reverse its sign. r²SCAN has no unique form for spins that can tilt. On 60 random magnets with small cells, in the DFT code but with smearing, older PAW data and coarser k-meshes, the spin–orbit part in its multicollinear form, which we trust less, differed from the projected form's by a median of 21%, and had the other sign for 6. In the projected form, second variation came within 10% of self-consistent runs for 56 of the 58 of those that had both."}, "notes": ["In the calculated order, spins are parallel out to 7.87 Å, and opposed in all of the Mn–Mn pairs at 7.89 Å and in half at 8.81 Å. The real crystal's pattern can be another.", "With so heavy an element, second variation can be a third off a self-consistent result.", "The anisotropy is for 0 K, and includes the dipolar energy. We haven't tested the orbital moments against measurements.", "An element's sites are numbered as they come in the structure.", "The remaining notes are on the crystal's structure and ground state.", "r²SCAN can give a metal moments that are too large, or that the real one lacks, and can choose the wrong order."], "structure": {"cell": {"a": 3.937, "c": 7.891}, "sites": [["Mn", "1a", 0, 0, 0], ["Pt", "1c", 0.5, 0.5, 0], ["Pt", "1d", 0.5, 0.5, 0.5], ["Pt", "4i", 0, 0.5, 0.2431], ["Ag", "1b", 0, 0, 0.5]], "relaxed_in": "r²SCAN", "starting_structure": "a calculated one from the Alexandria database"}, "values": {"anisotropy_constant_MJ_per_m3": -1.87, "anisotropy_energy_meV_per_magnetic_atom": -1.4, "easy_plane_at_right_angles_to": "c", "direction_is_clear_of_the_k_point_error": true, "orbital_moments_μB": {"spins along c": {"Mn": 0.03, "Pt1": 0.033, "Pt3": 0.021}, "spins along a": {"Mn": 0.031, "Pt1": 0.031, "Pt3": 0.025}}}, "ground_state": {"method": "r²SCAN", "program": "dft", "energy_above_hull_meV_per_atom": 27, "magnetic_order": "antiferromagnetic"}, "notes_on_the_results": {"notes": ["Spin–orbit coupling is added to the collinear state by second variation. In r²SCAN the spin moments within atomic spheres are Mn ±4.06, Pt1 ±0.26, Pt3 ±0.17 μB.", "The spins lie in the plane at right angles to c. Along c they cost 1.43 meV per magnetic atom more, so K = −1.87 MJ/m³, to within about 0.19 from the k-points and how they are summed.", "In meV per magnetic atom, the energy along a less that along c is made of −1.18 from spin–orbit coupling in second variation with smearing, −0.12 from removing the smearing and −0.13 from the dipolar fields between the atoms (without a sample's shape). Half the change in each element's spin–orbit energy is Mn −0.04, Pt −1.11, Ag +0.07. That splits what two elements cause together equally between them, and would add up to the first part if second order were exact.", "Orbital moments are means over a site's atoms, projected on orthogonalised (Löwdin) atomic orbitals, in second variation, and positive where parallel to the atom's spin.", "The dipolar part is summed over the spin density of the run without spin–orbit coupling. It leaves out each atom's field on itself, taking an atom to be all the points that lie nearest to it.", "In its projected form, r²SCAN sees the spin density only along the direction that is being tested, so a tilt of the spins away from that direction has no exchange field.", "The finest k-mesh has 5,400 points. The directions' energies are summed on it by tetrahedra, which have no smearing but converge more slowly with the k-mesh. The density, the spin and orbital moments and the elements' shares have a Gaussian smearing of 0.1 eV. The PAW data and the cutoff, of 627 eV, are the defaults of the DFT code."]}, "run_times": {"this_property": ["r²SCAN single point (16 atoms, 200 k-points, spin-polarised): 30 s on 8 vCPUs (Intel Xeon).", "NumPy and SciPy, dipolar sum over the spin density: 8 s on 8 vCPUs (Intel Xeon).", "r²SCAN single point with force-theorem magnetic anisotropy, continued from the converged state, 2 runs (16 atoms, 200 k-points, spin-polarised): 5.5 min (1,600-point k-mesh for the non-self-consistent bands) and 16 min (5,400-point k-mesh for the non-self-consistent bands) on 8 vCPUs (Intel Xeon).", "Together these used 3.0 vCPU-hours."]}}